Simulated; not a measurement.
{"formula": "Zr", "space_group": "P6_3/mmc", "property": "the elastic constants, and the bulk, shear and Young's moduli", "method": {"name": "small strains, starting from the crystal as relaxed in BLYP", "program": "our DFT code", "run_in": "BLYP", "as_run": ["Our DFT code strained the relaxed crystal, in BLYP."], "in_general": "The cell is strained slightly along each independent direction, its atoms are relaxed, and the elastic constants are read from the stresses, in the ground state's own method and magnetic order. The moduli are Hill's means for a dense polycrystal at 0 K. They say how a perfect crystal gives at first, and nothing of when it yields or breaks. Our DFT code, VASP or ABINIT gives the forces and stresses, and our own scripts fit the constants to them. Outside our DFT code they also relax the atoms, and they correct VASP's stress for its cutoff."}, "notes": ["Our DFT code strained the relaxed crystal, in BLYP."], "values": {"bulk_modulus_in_GPa": 89, "shear_modulus_in_GPa": 30, "Young's_modulus_in_GPa": 82}, "structure": {"cell": {"a": 3.267, "c": 5.23}, "sites": [["Zr", "2c", "1/3", "2/3", 0.25]], "relaxed_in": "BLYP", "starting_structure": "a measured one from the Crystallography Open Database"}, "notes_on_the_results": {"notes": ["Elastic constants in GPa (atoms relaxed under strains of about 2%, x along a and y in the plane of a and b): C₁₁ = 134, C₁₂ = 60.0, C₁₃ = 66.0, C₃₃ = 149, C₄₄ = 22.3.", "A polycrystal, by Hill's mean: bulk modulus 88.7 GPa, shear modulus 30.3 GPa, Young's modulus 81.6 GPa, Poisson's ratio 0.35."]}, "run_times": {"this_calculation": ["Our DFT code, BLYP relaxation in a fixed cell for the elastic constants, 2 runs (2 atoms, 10,000 k-points, 1 step): 5 s each on 4 vCPUs (AMD EPYC).", "Our DFT code, BLYP relaxation in a fixed cell for the elastic constants, 2 runs (2 atoms, 10,000 k-points): 9 s (2 steps) and 25 s (3 steps) on 16 vCPUs.", "Together these used 9.7 vCPU-minutes."]}}